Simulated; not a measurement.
{"formula": "La2SnSe", "space_group": "I4_1/amd", "property": "plasma frequency and Fermi velocity", "method": {"name": "r²SCAN+rVV10", "program": "The DFT code and BoltzTraP2 26.3.1", "known_error": "In our tests on 28 metals, its plasma frequencies missed the measured ones by 13% in the median and were mostly too high, most of all in the magnets Fe and FeSn, at 1.7 and 2.6 times the measured."}, "notes": ["BoltzTraP2 interpolated the bands from 3848 irreducible k-points. The sums over the Fermi surface are at 300 K, without spin–orbit coupling. The plasma frequency is Drude's, unscreened. All electrons are taken to have one mean free path λ, which isn't calculated. Correlations that make electrons heavier are left out."], "values": {"plasma_frequency_eV": 1.55, "rms_fermi_velocity_1e5_m_per_s": 3.67, "resistivity_times_mean_free_path_1e-16_ohm_m2": 79.1, "lowest_plasma_frequency_eV": 1.54, "highest_plasma_frequency_eV": 1.57, "resistivity_times_mean_free_path_along_best_axis_1e-16_ohm_m2": 73.3, "resistivity_times_mean_free_path_along_worst_axis_1e-16_ohm_m2": 82.3}, "structure": {"origin_choice": 2, "cell": {"a": 6.344, "c": 12.69}, "sites": [["La", "8e", 0, 0.25, 0.1295], ["Sn", "4a", 0, 0.75, 0.125], ["Se", "4b", 0, 0.25, 0.375]], "relaxed_in": "r²SCAN+rVV10", "starting_structure": "a calculated one from the Alexandria database"}, "ground_state": {"method": "r²SCAN+rVV10", "program": "dft", "energy_above_hull_meV_per_atom": 11, "magnetic_order": "none"}, "notes_on_the_results": {"notes": ["The plasma frequency is 1.54 eV in the ab plane and 1.57 along c, with a root mean square of 1.55. On their own k-mesh, these sums have 0.22 states per eV and atom at the Fermi level.", "The resistivity times λ is 82.3 × 10⁻¹⁶ Ω m² in the ab plane and 73.3 along c, with a harmonic mean of 79.1."]}, "run_times": {"this_property": ["r²SCAN+rVV10 single point with band energies (8 atoms, 200 k-points, bands at 38 k-points): 20 s on 4 vCPUs (AMD EPYC).", "r²SCAN+rVV10 single point with band energies, 11 runs (8 atoms, 200 k-points): from 11 s (bands at 89 k-points) to 86 s (bands at 1,924 k-points) on 16 vCPUs (AMD EPYC), summing to 6.3 min.", "BoltzTraP2, band interpolation and Boltzmann transport, 5 runs (8 atoms): from 3 s (8 bands, 38 irreducible k-points) to 16 s (9 bands, 1,352 irreducible k-points) on 4 vCPUs (AMD EPYC), summing to 31 s.", "BoltzTraP2, band interpolation and Boltzmann transport (8 atoms, 9 bands, 3,848 irreducible k-points): 72 s on 32 vCPUs (Intel Xeon).", "Together these used 2.4 vCPU-hours."]}}